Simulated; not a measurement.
{"formula": "SrIn2As2O7", "space_group": "R32", "property": "electronic permittivity and Born charges", "method": {"name": "HSE06 perturbation theory, with the ions held, on the structure from r²SCAN", "program": "dft", "known_error": "In our tests of HSE06 on 19 crystals without moments, the electronic permittivity was typically 2% from the measured one, and at worst 35% too low."}, "notes": ["The indices and the reflectance, at normal incidence, hold well below the gap and above the vibrations, and the polarisability is by Clausius and Mossotti's relation. A single permittivity is a mean over directions, and the single index and the reflectance follow from the mean electronic permittivity. The principal indices are listed lowest first, and the birefringence is their spread.", "Tensors have x along a and y in the plane of a and b, and a Born tensor is that of the atom at its site's listed position, with a row for each direction of the field. An element's sites are numbered in the structure's order.", "The remaining notes are on the crystal's structure and ground state.", "The gap in r²SCAN is typically 20 to 30% too narrow, by our tests."], "caution": "Some of these results are doubtful; see the notes after them.", "structure": {"cell": {"a": 5.479, "c": 26.031}, "sites": [["Sr", "3a", 0, 0, 0], ["In", "6c", 0, 0, 0.4248], ["As", "6c", 0, 0, 0.2395], ["O", "3b", 0, 0, 0.5], ["O", "18f", 0.0412, 0.3936, 0.94]], "relaxed_in": "r²SCAN", "starting_structure": "a guess, made by putting other elements into a known structure and scaling its cell"}, "values": {"electronic_permittivity": 2.98, "refractive_index": 1.73, "principal_refractive_indices": [1.66, 1.757, 1.757], "birefringence": 0.096, "reflectance_below_the_gap": 0.071, "electronic_polarisability_Å3_per_formula_unit": 21.4, "electronic_permittivity_tensor": [[3.09, 0, 0], [0, 3.09, 0], [0, 0, 2.76]], "born_charges_e": [{"site": "Sr", "mean": 2.63, "tensor": [[2.5, 0, 0], [0, 2.5, 0], [0, 0, 2.9]]}, {"site": "In", "mean": 2.99, "tensor": [[3.07, 0.3, 0], [-0.3, 3.07, 0], [0, 0, 2.82]]}, {"site": "As", "mean": 2.29, "tensor": [[2.75, 0.39, 0], [-0.39, 2.75, 0], [0, 0, 1.36]]}, {"site": "O1", "mean": -1.84, "tensor": [[-1.32, 0, 0], [0, -1.32, 0], [0, 0, -2.89]]}, {"site": "O2", "mean": -1.89, "tensor": [[-2.14, -0.85, 0.37], [-0.73, -2.13, 0.81], [-0.18, 0.39, -1.39]]}]}, "ground_state": {"method": "r²SCAN", "program": "dft", "energy_above_hull_meV_per_atom": 146, "magnetic_order": "none"}, "notes_on_the_results": {"notes": ["The structure's stability wasn't tested in HSE06. In r²SCAN a vibration at Γ is imaginary, at 59i cm⁻¹."]}, "run_times": {"this_property": ["HSE06 single point (12 atoms, 16 k-points): 9 s on 16 vCPUs (AMD EPYC).", "HSE06 DFPT permittivity and Born charges with their ground state (12 atoms, 16 k-points, further k-points of its own for the field's response): 28 s on 16 vCPUs (AMD EPYC).", "Together these used 9.9 vCPU-minutes."]}}